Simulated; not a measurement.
{"formula": "ZrAl3", "space_group": "Pmmn", "property": "plasma frequency and Fermi velocity", "method": {"name": "r²SCAN", "program": "The DFT code and BoltzTraP2 26.3.1", "known_error": "In our tests on 28 metals, its plasma frequencies missed the measured ones by 13% in the median and were mostly too high, most of all in the magnets Fe and FeSn, at 1.7 and 2.6 times the measured."}, "notes": ["BoltzTraP2 interpolated the bands from 612 irreducible k-points. The sums over the Fermi surface are at 300 K, without spin–orbit coupling. The plasma frequency is Drude's, unscreened. All electrons are taken to have one mean free path λ, which isn't calculated. Correlations that make electrons heavier are left out."], "structure": {"origin_choice": 2, "cell": {"a": 5.621, "b": 13.893, "c": 5.332}, "sites": [["Zr", "2a", 0.25, 0.25, 0.0904], ["Zr", "4e", 0.25, 0.5909, 0.6467], ["Al", "2b", 0.25, 0.75, 0.9972], ["Al", "4e", 0.25, 0.0813, 0.3665], ["Al", "4f", 0.0155, 0.25, 0.5764], ["Al", "8g", 0.0023, 0.0826, 0.8583]], "relaxed_in": "r²SCAN", "starting_structure": "a calculated one from the Alexandria database"}, "values": {"plasma_frequency_eV": 2.79, "rms_fermi_velocity_1e5_m_per_s": 4.15, "resistivity_times_mean_free_path_1e-16_ohm_m2": 28.3, "lowest_plasma_frequency_eV": 2.44, "highest_plasma_frequency_eV": 3.13, "resistivity_times_mean_free_path_along_best_axis_1e-16_ohm_m2": 22.0, "resistivity_times_mean_free_path_along_worst_axis_1e-16_ohm_m2": 35.9}, "ground_state": {"method": "r²SCAN", "program": "dft", "energy_above_hull_meV_per_atom": 43, "magnetic_order": "none"}, "notes_on_the_results": {"notes": ["The plasma frequency is 3.13 eV along c, 2.74 along b and 2.44 along a, with a root mean square of 2.79. On their own k-mesh, these sums have 0.30 states per eV and atom at the Fermi level.", "The resistivity times λ is 22.0 × 10⁻¹⁶ Ω m² along c, 30.5 along b and 35.9 along a, with a harmonic mean of 28.3.", "The remaining notes are on the crystal's structure and ground state.", "The crystal lies 43 meV per atom above another structure of this formula, a measured one (COD 2100751) in space group I4/mmm."]}, "run_times": {"this_property": ["r²SCAN single point with band energies, 7 runs (24 atoms, 100 k-points): from 6 s (bands at 108 k-points) to 37 s (bands at 320 k-points) on 16 vCPUs, summing to 1.9 min.", "BoltzTraP2, band interpolation and Boltzmann transport, 4 runs (24 atoms, 8 bands): from 2 s (48 irreducible k-points) to 3 s (612 irreducible k-points) on 4 vCPUs (AMD EPYC), summing to 9 s.", "Together these used 32 vCPU-minutes."]}}